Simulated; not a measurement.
{"formula": "Zr4Co2In3Sn2", "space_group": "P2/m", "property": "plasma frequency and Fermi velocity", "method": {"name": "r²SCAN", "program": "The DFT code and BoltzTraP2 26.3.1", "known_error": "In our tests on 28 metals, its plasma frequencies missed the measured ones by 13% in the median and were mostly too high, most of all in the magnets Fe and FeSn, at 1.7 and 2.6 times the measured."}, "notes": ["BoltzTraP2 interpolated the bands from 253 irreducible k-points. The sums over the Fermi surface are at 300 K, without spin–orbit coupling. The plasma frequency is Drude's, unscreened. All electrons are taken to have one mean free path λ, which isn't calculated. Correlations that make electrons heavier are left out.", "These are the figures of the magnetic order that is given, and can change much with that order.", "The remaining notes are on the crystal's structure and ground state.", "r²SCAN puts the magnetic metals Cr, Fe and Co too low in energy beside many of their compounds, so one that has been made can seem unstable, most of all where that element is among its competing phases.", "r²SCAN can give a metal moments that are too large, or that the real one lacks, and can choose the wrong order."], "structure": {"cell": {"a": 7.531, "b": 3.284, "c": 9.081, "beta": 93.29}, "sites": [["Zr", "2m", 0.2921, 0, 0.5584], ["Zr", "2m", 0.3162, 0, 0.145], ["Co", "2n", 0.4309, 0.5, 0.3651], ["In", "1b", 0, 0.5, 0], ["In", "2n", 0.0502, 0.5, 0.3306], ["Sn", "2n", 0.3409, 0.5, 0.8507]], "relaxed_in": "r²SCAN", "starting_structure": "a calculated one, made by putting other elements into a structure from the Materials Project or the Crystallography Open Database and relaxing it with the learned potential PET-OMat"}, "values": {"plasma_frequency_eV": 2.49, "rms_fermi_velocity_1e5_m_per_s": 3.26, "resistivity_times_mean_free_path_1e-16_ohm_m2": 27.6, "lowest_plasma_frequency_eV": 2.0, "highest_plasma_frequency_eV": 3.07, "resistivity_times_mean_free_path_along_best_axis_1e-16_ohm_m2": 18.1, "resistivity_times_mean_free_path_along_worst_axis_1e-16_ohm_m2": 43.2}, "ground_state": {"method": "r²SCAN", "program": "dft", "energy_above_hull_meV_per_atom": 55, "magnetic_order": "antiferromagnetic"}, "notes_on_the_results": {"notes": ["The plasma frequency is 3.07 eV along b, 2.28 at 6° from the normal to the bc plane and 2.00 at 6° from c, with a root mean square of 2.49. On their own k-mesh, these sums have 0.46 states per eV and atom at the Fermi level.", "The resistivity times λ is 18.1 × 10⁻¹⁶ Ω m² along b, 32.9 at 6° from the normal to the bc plane and 43.2 at 6° from c, with a harmonic mean of 27.6."]}, "run_times": {"this_property": ["r²SCAN single point with band energies, 3 runs (11 atoms, 400 k-points, spin-polarised): from 52 s (bands at 96 k-points) to 1.7 min (bands at 320 k-points) on 16 vCPUs (AMD EPYC), summing to 3.8 min.", "BoltzTraP2, band interpolation and Boltzmann transport, 2 runs (11 atoms, 10 bands): 3 s (96 irreducible k-points) and 3 s (253 irreducible k-points) on 4 vCPUs (AMD EPYC).", "Together these used 61 vCPU-minutes."]}}